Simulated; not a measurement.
{"formula": "Ag4SeS", "space_group": "I4_1md", "property": "band gap", "method": {"name": "HSE06, without phonons or spin–orbit coupling, but for the values that name the coupling", "program": "dft", "known_error": "In our tests on 80 compounds of Cu or Ag, HSE06 missed the measured gap by 0.35 eV on average, and was usually too narrow."}, "caution": "The crystal's structure or ground state is in some doubt; see the notes after the results.", "values": {"band_gap_eV": 0.9, "gap_type": "direct", "valence_top_at": "Γ", "conduction_bottom_at": "Γ", "least_direct_gap_eV": 0.9, "band_gap_with_spin_orbit_eV": 0.88}, "structure": {"cell": {"a": 5.972, "c": 15.477}, "sites": [["Ag", "8b", 0, 0.2519, 0], ["Ag", "8b", 0, 0.2479, 0.4261], ["Se", "4a", 0, 0, 0.8753], ["S", "4a", 0, 0, 0.3009]], "relaxed_in": "r²SCAN+rVV10", "starting_structure": "a calculated one from the Alexandria database"}, "ground_state": {"method": "r²SCAN+rVV10", "program": "dft", "energy_above_hull_meV_per_atom": 125, "band_gap_eV": 0.3, "magnetic_order": "none"}, "notes_on_the_results": {"notes": ["The gap with spin–orbit coupling is HSE06's, less the 0.02 eV that the coupling takes from the gap in r²SCAN on this structure.", "The remaining notes are on the crystal's structure and ground state.", "The crystal's relaxation moved far from the starting structure.", "Another structure of this formula, one from OQMD in space group P2, lies 88 meV per atom below the crystal."]}, "run_times": {"this_property": ["HSE06 single point with band energies (12 atoms, 75 k-points, bands at 4 k-points): 41 s on 16 vCPUs (AMD EPYC).", "HSE06 single point (12 atoms, 75 k-points): 29 s on 16 vCPUs (AMD EPYC).", "r²SCAN single point, 2 runs (12 atoms): 4 s (32 k-points) and 16 s (147 k-points) on 4 vCPUs (AMD EPYC).", "r²SCAN single point with band energies (12 atoms, 100 k-points, bands at 58 k-points): 10 s on 16 vCPUs (AMD EPYC).", "r²SCAN single point with band energies (12 atoms, 100 k-points, bands at 3 k-points): 16 s on 4 vCPUs (AMD EPYC).", "r²SCAN+SOC single point with band energies (12 atoms, 75 k-points, with a search for the band edges over many further k-points): 30 s on 16 vCPUs (AMD EPYC).", "Together these used 32 vCPU-minutes.", "Of these, the runs added for a study of the band edges with spin–orbit coupling (methods run: r²SCAN, r²SCAN+SOC) used 13 vCPU-minutes.", "A calculation may also rest on runs that weren't added for it."]}}